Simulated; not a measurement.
{"formula": "La2MgPt4Si3", "space_group": "P-4m2", "property": "electron–phonon coupling and superconductivity", "method": {"name": "An attempt at harmonic phonons and their coupling to the electrons by linear response in PBEsol, with spin–orbit coupling", "program": "dft", "known_error": "In our tests on 11 heavy superconductors it gave 0.4 to 3.4 times the measured transition temperatures, and typically 0.8 times."}, "notes": ["The second relaxation has no spin–orbit coupling.", "It's in PBEsol since we don't run r²SCAN's linear response with spin–orbit coupling."], "structure": {"cell": {"a": 4.303, "c": 10.158}, "sites": [["La", "2g", 0, 0.5, 0.2522], ["Mg", "1a", 0, 0, 0], ["Pt", "1c", 0.5, 0.5, 0.5], ["Pt", "1d", 0, 0, 0.5], ["Pt", "2g", 0, 0.5, 0.8625], ["Si", "1b", 0.5, 0.5, 0], ["Si", "2g", 0, 0.5, 0.6242]], "relaxed_in": "r²SCAN", "starting_structure": "a calculated one from the Alexandria database"}, "values": {"electron_phonon_coupling_lambda": null, "superconducting_temperature_K": null}, "ground_state": {"method": "r²SCAN", "program": "dft", "energy_above_hull_meV_per_atom": 14, "magnetic_order": "none"}, "notes_on_the_results": {"notes": ["No value is given. In PBEsol it has an imaginary harmonic phonon, of 3.9i meV at q = (0.25, 0.25, 0.5) in the reciprocal axes of the cell that is given. The crystal may distort, or be held by its atoms' own motion, or the functional may be wrong. A mode this small can also come from too few k-points. In that phonon, Pt has 75% of the atoms' mean square displacement and Si 25%. That displacement is 100% in the plane of a and b. Of the mean square motion between Pt and its nearest neighbours (Si and Mg), 14% is along the bonds and the rest across them. For the linear response, the crystal was first relaxed again in PBEsol, where its volume is 2.0% smaller."]}, "run_times": {"this_property": ["PBEsol single point, 2 runs (10 atoms): 10 s (64 k-points) and 28 s (486 k-points) on 4 vCPUs (Intel Xeon).", "PBEsol relaxation (10 atoms, 196 k-points, 5 steps): 25 s on 4 vCPUs (Intel Xeon).", "PBEsol+SOC DFPT electron–phonon coupling with its ground state, Boltzmann resistivity and Eliashberg equations, stopped early after an imaginary phonon (10 atoms, 216 k-points, 8-point q-mesh): 18 min on 60 vCPUs (Intel Xeon).", "Together these used 18 vCPU-hours."]}}